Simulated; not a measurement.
{"formula": "SrCrO4", "space_group": "I4_1/a", "property": "point defect", "of": {"defect": "interstitial Sr"}, "method": {"name": "r²SCAN supercell at one k-point, searched from several starting structures in PBEsol, corrected for its size, and set against HSE06's band edges", "program": "VASP 6.6.1, with our DFT code for the band edges and the permittivity, and pydefect 0.10.1 for the correction"}, "notes": ["Charges from +2 to −2 were calculated, in a supercell of 60 atoms whose images lie 10.3 Å apart. There, at one mean-value k-point, away from Γ, VASP relaxed twelve defect structures with PBEsol, and then, with r²SCAN, the best at each charge that the defect held. A relaxation stops, often at its first step in the second functional, once it is predicted to gain under 4 meV more in the first or 8 meV in the second, and that gain is counted. One that runs out of steps may have up to 50 meV left. The size correction (after Kumagai and Oba) uses a static permittivity of 8.1 to 12.0 by axis.", "Each charge's spin was chosen at a k-point that splits degenerate levels, and in PBEsol unless another came close there, so a higher one may be the true one. Only its likeliest places were calculated, so a lower one may have been missed. Only the nearest neighbours are listed, so longer bonds may be left out.", "The remaining notes are on the crystal's structure and ground state.", "In a chromate or an alkali metal's vanadate, the gap in r²SCAN can be too wide, as four were by 15 to 23% in our tests."], "caution": "Some of these results are doubtful; see the notes after them.", "structure": {"origin_choice": 2, "cell": {"a": 5.189, "c": 12.325}, "sites": [["Sr", "4a", 0, 0.25, 0.125], ["Cr", "4b", 0, 0.25, 0.625], ["O", "16f", 0.1067, 0.0101, 0.6995]], "relaxed_in": "r²SCAN", "starting_structure": "a calculated one from the Open Quantum Materials Database"}, "values": {"stable_charges": null, "transition_levels": null, "formation_energy_with_fermi_level_at_valence_band_top_eV": null, "formation_energy_with_fermi_level_in_mid_gap_eV": null}, "ground_state": {"method": "r²SCAN", "program": "our DFT code", "energy_above_hull_meV_per_atom": 14, "magnetic_order": "none"}, "notes_on_the_results": {"notes": ["The band edges are HSE06's, by our DFT code, 3.8 eV apart. Aligned by the mean electrostatic potential, HSE06's valence-band top lies 0.68 eV below r²SCAN's, and its conduction-band bottom 0.47 eV above r²SCAN's, whose gap is 2.70 eV with the supercell's settings. Unless it is said below, a deep level stays put while those edges move, so its depth changes by that edge's shift.", "The defect's levels aren't settled, since at a charge of +2 the whole cell rearranged. Started from the same rearrangement, the perfect supercell gains nothing that matters in PBEsol, so the rearrangement is the defect's own, and reaches too far for this cell.", "The study goes on without counting those runs of the defect, so none of the numbers below is settled. As the Fermi level rises through the gap, the defect's charge goes from +2 to +1, then 0, then −1. (+2/+1) lies 2.42 eV above the valence-band top and 1.43 eV below the conduction-band bottom. (+1/0) lies 3.00 eV above the valence-band top and 0.85 eV below the conduction-band bottom. (0/−1) lies 3.36 eV above the valence-band top and 0.49 eV below the conduction-band bottom.", "At a charge of +2, it has 6 O at 2.33 to 2.43 Å. At a charge of +1, with one unpaired electron and 72% of the atoms' spin on one Cr, it has 6 O at 2.33 to 2.45 Å. At a charge of 0, with two unpaired electrons and 82% of the atoms' spin on three Cr, it has 6 O at 2.33 to 2.43 Å. At a charge of −1, with three unpaired electrons and 84% of the atoms' spin on three Cr, it has 6 O at 2.35 to 2.43 Å.", "Formation energy, not settled: 2.53 eV with the Fermi level in mid-gap (−1.32 eV at the valence-band top and 3.61 eV at the conduction-band bottom), under the conditions of growth that favour the defect most, with a chemical potential, counted from the element at 0 K, of −4.78 eV for Sr, in equilibrium with solid Sr₃Cr₂O₈ from the Materials Project. Under the conditions that favour it least, it costs 1.62 eV more. Where the energy is below zero, the defect would form until it had moved the Fermi level.", "At a charge of +1 the defect can capture a hole from the valence-band top, which frees 2.42 eV. Its luminescence isn't settled, since its levels aren't, so these numbers are only for information. The atoms then move, by 2.6 amu^½ Å in mass-weighted distance, and give 0.84 eV to phonons, so the emission peaks at 1.58 eV. Of that relaxation, 0.34 eV is the correction for the cell's size, mostly for the ions' polarisation beyond it. The motion and its forces are only those within the cell. By the forces that set off that motion, the phonons' mean energy is 76 meV, and so the Huang–Rhys factor is 11. That makes the band 0.60 eV wide at half its height in the cold, and 0.63 eV at 300 K. The two states' parabolas cross 0.74 eV up, which is the classical barrier to capture without light. Any error in HSE06's gap passes into these energies.", "At a charge of +2 at least one starting structure didn't settle, or rearranged the whole cell, and is left out. At a charge of −1 the defect has more electrons than its kind usually holds. The extra electrons may be trapped on the host's atoms beside it, and no run shows whether they would be lower if trapped far away.", "These further numbers aren't settled. Another state at a charge of +2 isn't counted, since the whole cell rearranged. If it is counted, then by r²SCAN's own states, at +2, +1, 0, −1 and −2, (+2/+1) lies 1.07 eV below the conduction-band bottom. The formation energy in mid-gap is then 2.17 eV, under the conditions of growth that favour the defect most.", "The remaining notes are on the crystal's structure and ground state.", "The crystal lies 14 meV per atom above another structure of this formula, a measured one (COD 9014695) in space group P2_1/c."], "on_the_method": {"known_error": "This sort of defect wasn't checked systematically, but donors' levels deeper than 0.1 eV were 0.4 eV from measured ones on average, and anion vacancies' 0.6 eV; formation energies were 0.5 eV off for Schottky and Frenkel pairs, nearly all in halides, and a like calculation of neutral oxygen vacancies was 0.8 eV off."}}, "run_times": {"this_property": ["Our DFT code, r²SCAN single point (12 atoms, 75 k-points): 6 s on 4 vCPUs (Intel Xeon 6975P-C).", "Our DFT code, HSE06 single point with band energies (12 atoms, 75 k-points, bands at 2 k-points): 30 s on 16 vCPUs (Intel Xeon).", "Our DFT code, r²SCAN single point with band energies (12 atoms, 128 k-points, bands at 4 k-points): 11 s on 4 vCPUs (Intel Xeon).", "Our DFT code, r²SCAN DFPT Γ-point phonons, permittivity and Born charges with their ground state (12 atoms, 128 k-points, further k-points of its own for the field's response): 23 s on 16 vCPUs (AMD EPYC).", "pydefect, finite-size charge corrections, 16 runs: 2 to 3 s each on 4 vCPUs (AMD EPYC), summing to 37 s.", "Its runs, timed or not, include those on the perfect crystal, and any on an element, but not those behind its hull of competing phases."]}}